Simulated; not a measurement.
{"formula": "LaCu3Zn2", "space_group": "P6/mmm", "property": "orbital make-up of the electronic states", "method": {"name": "r²SCAN, with Löwdin's projections of the states", "program": "our DFT code", "known_error": "In our tests on 61 crystals, our DFT code and VASP agreed within 0.05 eV on a centre and 1 point on a share nine times in ten, but another choice of orbitals often changes a share by 10 to 60% of itself, and typically moves a centre by 0.1 eV, or by 0.3 for an early metal's d and 0.7 for a metal's p."}, "notes": ["Our DFT code projects the states on free atoms' orbitals, made orthogonal by Löwdin's method, and our own script averages over energy, so counts and shares are approximate.", "A shell's centre is the mean energy of the middle 80% of its filled states, over all its element's atoms, and its marks are the means around their 10% and 90% points. Its count includes its share of the bonds, so a formally empty shell has one too.", "In our tests against measurement (in arXiv:1505.05245 and arXiv:2007.11150), r²SCAN put the d states of Zn and Cd 1.6 to 3.2 eV too high.", "Energies are from the Fermi level, and states are counted down to −12 eV, or −17 for La 5d and Zn 3d. A shell may have gaps between its marks, so its centre is a mean and needn't be a level. Weight in a distant band can pull a mark far out, and the centre too.", "Densities of states are of both spins, and are converged to about 5%, except beside narrow peaks and in dips. Those at the Fermi level are averaged over about 0.1 eV, so beside a steep edge they take in its tail.", "The d shell of La is wide enough to take in part of the neighbours' states, so its weight in the filled states and at the Fermi level can be too high.", "The f shell of La is empty in the free atom, so its count is mixed in from other states, and its weight in the filled states and at the Fermi level depends much on the projection."], "caution": "Some of these results are doubtful; see the notes after them.", "structure": {"cell": {"a": 5.335, "c": 4.012}, "sites": [["La", "1a", 0, 0, 0], ["Cu", "3g", 0.5, 0, 0.5], ["Zn", "2c", "1/3", "2/3", 0]], "relaxed_in": "r²SCAN", "starting_structure": "a calculated one from the Alexandria database"}, "values": {"filled_shells": {"La 5d": {"electrons_per_atom": 2.8, "centre_eV": -2.31, "lower_mark_eV": -6.2, "upper_mark_eV": -0.2}, "La 4f": {"electrons_per_atom": 0.2, "centre_eV": -2.02, "lower_mark_eV": -5.2, "upper_mark_eV": -0.2}, "Cu 3d": {"electrons_per_atom": 9.8, "centre_eV": -3.06, "lower_mark_eV": -3.9, "upper_mark_eV": -2.3}, "Zn 3d": {"electrons_per_atom": 9.9, "centre_eV": -7.55, "lower_mark_eV": -7.7, "upper_mark_eV": -7.2}}, "states_at_the_fermi_level_per_eV_per_atom": 0.52, "mean_states_per_eV_per_atom_in_ranges_from_the_fermi_level": {"−1.5 to 0 eV": 0.47, "−0.3 to 0 eV": 0.58, "0 to 0.3 eV": 0.5, "0 to 1.5 eV": 0.47}, "shares_at_the_fermi_level_percent": {"La 5d": 44, "Cu 3d": 11, "La 4f": 3, "Zn 3d": 1, "the rest": 41}, "states_at_the_fermi_level_per_eV_per_atom_of_its_element": {"La 5d": 1.36, "La 4f": 0.1, "Cu 3d": 0.11, "Zn 3d": 0.015}}, "ground_state": {"method": "r²SCAN", "program": "our DFT code", "energy_above_hull_meV_per_atom": 34, "magnetic_order": "none"}, "notes_on_the_results": {"notes": ["Within 1.5 eV of the Fermi level the density of states, per eV and atom and averaged over about 0.1 eV, is highest (0.61) at +1.15 eV. Within 1.5 eV of the Fermi level it is lowest (0.23) at +1.40 eV.", "The rest of the states lies in shells that aren't named, such as most elements' outer s, or in no orbital, as between the atoms. At the Fermi level it is so large that the named shells are a poor description. Most metals' empty p shells aren't projected on, so their neighbours' counts and shares take in part of that weight.", "The remaining notes are on the crystal's structure and ground state.", "Another structure of this formula, one built by analogy with a form of LaCu₃Al₂, in space group Cmmm, lies 34 meV per atom below the crystal."]}, "run_times": {"this_property": ["Our DFT code, r²SCAN single point with density of states (6 atoms, 576 k-points, 3,136-point k-mesh for the density of states): 43 s on 4 vCPUs (Intel Xeon)."]}}